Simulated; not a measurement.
{"formula": "Y2WO6", "space_group": "P2/c", "property": "core-level shift in X-ray photoemission", "of": {"line": "O 1s", "reference": "IrO₂, in space group 136"}, "method": {"name": "r²SCAN without spin–orbit coupling, with a core electron taken out of one atom in a supercell of 72 atoms, and the valence electrons relaxed (ΔSCF). Our own script subtracts the reference crystal's result", "program": "VASP 6.6.1, with our DFT code and pydefect 0.10.1 for a charged supercell's images", "known_error": "In our tests on 16 lines of oxides with a gap, 11 shifts were 0.4 to 1.5 eV above the measured ones, by 1.1 on average, and the others, which were Ti's and those of the narrow-gap Bi₂O₂Se, were up to 0.8 below them."}, "notes": ["The hole leaves the supercell charged. The screening part includes a correction of +0.47 eV for its periodic images, with the electrons' permittivity of 4.3 to 4.7 that our DFT code gives in r²SCAN.", "Counted from the valence band's top, as the known error's measurements of such crystals are too, a shift tells as much of that top as of the atom's charge. Counted from the Fermi level, as most spectra are, the line would lie higher by up to that top's real distance from the conduction band. The top is r²SCAN's, whose error differs between kinds of state, so a small shift between two crystals with unlike tops may be the functional's.", "The sites of O are numbered as the structure lists them, and a value without a site is the mean over its atoms.", "A positive shift is a higher binding energy than the reference's. The initial-state part is from the level's depth in the ground state, and the screening part is positive where the hole is screened less well than in the reference. Satellites, vibrations and surfaces are left out.", "The level's depth is from the crystal's own cell, and the screening part from two runs of the supercell with the same settings, with the hole and without. There the hole's atom is a species of its own, and the others may have softer PAW files.", "The reference was calculated at its measured structure.", "The remaining notes are on the crystal's structure and ground state.", "In a wide-gap oxide of Ti, V, Nb, Ta, Mo or W, the gap in r²SCAN is typically 0 to 15% below the measured edge of absorption, by our tests."], "structure": {"cell": {"a": 7.621, "b": 5.339, "c": 11.363, "beta": 104.45}, "sites": [["Y", "2e", 0, 0.182, 0.25], ["Y", "2f", 0.5, 0.2374, 0.25], ["Y", "4g", 0.2985, 0.3113, 0.9222], ["W", "4g", 0.221, 0.2469, 0.613], ["O", "4g", 0.0094, 0.1418, 0.8883], ["O", "4g", 0.1346, 0.3482, 0.4525], ["O", "4g", 0.2103, 0.4872, 0.2281], ["O", "4g", 0.2849, 0.037, 0.7712], ["O", "4g", 0.3516, 0.0208, 0.0702], ["O", "4g", 0.437, 0.4627, 0.6036]], "relaxed_in": "r²SCAN", "starting_structure": "a calculated one from the Materials Project"}, "values": {"binding_energy_from_the_valence_band_top_eV": 527.75, "binding_energy_shift_eV": -2.25, "initial_state_part_eV": -3.7, "screening_part_eV": 1.45, "binding_energy_from_the_valence_band_top_by_site_eV": {"O1": 527.84, "O2": 527.84, "O3": 527.8, "O4": 527.51, "O5": 527.87, "O6": 527.66}, "binding_energy_shift_by_site_eV": {"O1": -2.16, "O2": -2.16, "O3": -2.2, "O4": -2.49, "O5": -2.13, "O6": -2.34}, "initial_state_part_by_site_eV": {"O1": -3.56, "O2": -3.51, "O3": -3.63, "O4": -4.02, "O5": -3.56, "O6": -3.9}, "screening_part_by_site_eV": {"O1": 1.4, "O2": 1.35, "O3": 1.43, "O4": 1.53, "O5": 1.43, "O6": 1.56}, "counted_from": "the valence band's top", "reference_counted_from": "the Fermi level"}, "ground_state": {"method": "r²SCAN", "program": "our DFT code", "energy_above_hull_meV_per_atom": 0, "magnetic_order": "none"}, "run_times": {"this_property": ["Our DFT code, r²SCAN DFPT permittivity and Born charges with their ground state (36 atoms, 18 k-points, further k-points of its own for the field's response): 28 s on 16 vCPUs (AMD EPYC).", "pydefect, image-charge correction: 2 s on 4 vCPUs (AMD EPYC).", "Its runs, timed or not, include those on its reference."]}}